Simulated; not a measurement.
{"film": "amorphous In–Ga–Zn oxide (In:Ga:Zn = 2:1:2)", "defect": "an oxygen vacancy", "method": "Plane-wave PAW DFT in VASP 6.6.1, with the potentials In_d, Ga_d_GW, Zn, O and H, at 450 eV, in a periodic amorphous cell of about 72 metal atoms, made self-consistent at the one k-point (¼, ¼, ¼). Each run begins with a rough one in PBEsol, which in a charged cell gives a BRMIX warning, as it starts from neutral atoms. Every run is a single point at a structure that r²SCAN relaxed in our DFT code, in a cell that a learned potential had quenched. A defect's structure is a minimum from a search about one site. It needn't be the lowest there, nor its charge the stable one. The cell has one defect for about 100 O, and a uniform background cancels any charge. Its O are matched to the perfect film's by the least movement, which also names any vacant site, and a distance from the defect is from the nearest of that site and its H. r²SCAN and LAK are meta-GGAs, and HSE06 is a screened hybrid. A quadrupole coupling, as NMR sees it, is C_Q = eQV_zz/h, where V_zz is the largest principal value in size of the electric field gradient at the nucleus, with the atoms at rest and no spin. η is that tensor's asymmetry, from 0 to 1, and near 1 the sign of C_Q means little. Q is 2.85783 for ²H, −25.58 for ¹⁷O, 772 for ¹¹⁵In, 107 for ⁷¹Ga and 122 for ⁶⁷Zn, in mb (Pyykkö, Mol. Phys. 116, 1328, 2018), the last good to 8%. The cores are frozen, so their polarisation is left out. The atoms described are any H, any hydroxyl's O, the nearest metal to any H on metal and, where electrons are trapped, the nearby metal or pair of metals whose spheres gain most s electrons in r²SCAN. Beside an H, those must also match the metals that hold the electrons in our DFT code. If that leaves no O or no metal, the most changed one is added, which is that within 4 Å whose 1s level the defect moves most, up or down. In, Ga and Zn count as bonded to O within 2.65, 2.35 and 2.5 Å, and to H within 2.45, 2.2 and 2.25, and H to O within 1.3.", "film's_making": "The film is modelled by 7 cubic, periodic and stoichiometric cells of 161 atoms, with no surface and no hydrogen of their own. A learned potential cooled each from a melt, at 10 K/ps from 1,900 to 700 K, at no pressure. 1 more of this film's cells was dropped for beginning to crystallise. r²SCAN relaxed the cells to zero pressure, though a cube keeps a shear stress of about 1 GPa, and aged them: it put a vacancy (neutral, and +2) or a proton at each O, or a hydride beside each metal atom, relaxed, undid that and relaxed again, and kept any form that was over 0.04 eV lower with no O–O or metal–metal bond. A wider search can still find lower ones. A sputtered or ALD film isn't made so, and its structure may differ.", "known_errors": "Against PySCF's r²SCAN with all electrons in 11 small molecules, the gradients at In, Ga and Zn were on average 10 to 12% too small with the usual potentials, and 2 to 4% with semicore ones, which free the next s and p shells. With either they were about 4% too small at O, and 3% too large at H. In four cells of amorphous InGaZnO₄, semicore potentials raised In's by 10%, Ga's by 9% and Zn's by 4%. No value here is corrected for that. In five defects' cells with the usual potentials, a cutoff of 600 eV or four k-points moved an element's in r²SCAN by under 1% on average. No larger cell was tried, and no second code has repeated a film.", "lab_check": "Against seven measured couplings of Zn, Ga and O in crystalline oxides and hydroxides, r²SCAN's median miss was 20%, which misses our bar of 15%, LAK's 20% and HSE06's 18%. r²SCAN's were 20 to 26% too small at three Ga, 43% at the one Zn, and up to 17% too large at three O. With semicore potentials, which we tried afterwards, its median miss was 18%. We found none at In or H, or in a film.", "series": "Quadrupole couplings: oxygen vacancies in amorphous In–Ga–Zn oxide (In:Ga:Zn = 2:1:2)", "cell": {"name": "cell 5, site 157", "atoms_with_no_defect": "In28 Ga14 Zn28 O91", "side_Å": 12.76, "film's_density_g/cm³": 6.03}, "charge": "0", "metals_about_the_vacant_site_in_the_perfect_film": "InGaZn", "atoms_within_4_Å_of_the_defect_or_described_below,_by_their_numbers_in_this_cell,_xyz_in_Å": "the vacant site: 0.00 0.00 0.00; Ga 32: -0.48 0.43 -1.46; In 12: 1.33 -0.92 0.10; Zn 47: 0.88 1.71 0.52; O 137: -1.82 1.63 -1.08; O 138: 0.80 -2.04 1.75; O 78: 1.28 1.13 2.33; O 103: 1.21 -1.92 -1.81; O 151: -1.39 -0.92 -2.46; O 106: 2.11 2.30 -0.78; O 97: 0.29 1.11 -3.01; In 9: 0.43 -0.60 3.22; O 102: -0.32 3.19 0.97; Zn 42: -2.24 2.54 0.57; O 98: -1.63 -1.41 2.69; O 107: 3.33 -0.82 0.35; Ga 35: -0.51 -2.68 -2.19; O 76: -3.33 -0.77 0.77; In 13: -2.31 -2.75 1.11; O 74: -1.84 -3.14 -0.96; Ga 39: -2.95 -0.06 2.42", "nuclei": [{"nucleus": "¹⁷O of atom 151", "is": "the most changed O within 4 Å", "neighbours_(and_how_many_O_each_metal_has)": "Ga at 1.91 Å (3 O), Ga at 1.98 Å (5 O), Zn at 2.03 Å (4 O), In at 2.29 Å (6 O)", "from_the_defect_Å": 2.97, "in_the_perfect_film": "Ga at 1.88 Å (4 O), Ga at 1.90 Å (4 O), Zn at 2.04 Å (4 O), In at 2.29 Å (5 O)", "moved_from_there_Å": 0.22, "in_the_perfect_film_in_r²SCAN": {"C_Q_MHz": 1.27, "η": 0.6}, "C_Q_MHz": {"r²SCAN": -1.84, "LAK": -1.73, "HSE06": -1.87}, "η": {"r²SCAN": 0.73, "LAK": 0.68, "HSE06": 0.81}}, {"nucleus": "¹¹⁵In of atom 12", "is": "a metal with a share of the trapped electrons", "neighbours": "O at 2.02, 2.06 and 2.16 Å; nearest metal Zn at 2.70 Å", "from_the_defect_Å": 1.62, "in_the_perfect_film": "O at 2.04, 2.04, 2.10, 2.14 and 2.29 Å; nearest metal Zn at 3.17 Å", "moved_from_there_Å": 0.59, "s_electrons_gained_in_r²SCAN": 0.09, "in_the_perfect_film_in_r²SCAN": {"C_Q_MHz": 191, "η": 0.32}, "C_Q_MHz": {"r²SCAN": 263, "LAK": 265, "HSE06": 284}, "η": {"r²SCAN": 0.93, "LAK": 0.97, "HSE06": 0.93}}, {"nucleus": "⁷¹Ga of atom 32", "is": "a metal with a share of the trapped electrons", "neighbours": "O at 1.85, 1.85 and 1.91 Å; nearest metal Zn at 2.72 Å", "from_the_defect_Å": 1.6, "in_the_perfect_film": "O at 1.80, 1.83, 1.83 and 1.90 Å; nearest metal Zn at 2.95 Å", "moved_from_there_Å": 0.24, "s_electrons_gained_in_r²SCAN": 0.06, "in_the_perfect_film_in_r²SCAN": {"C_Q_MHz": -18.4, "η": 0.85}, "C_Q_MHz": {"r²SCAN": 10.3, "LAK": 11.0, "HSE06": 10.8}, "η": {"r²SCAN": 0.6, "LAK": 0.7, "HSE06": 0.6}}], "other_atoms_within_4_Å": {"columns": "the atom (and its neighbours), its distance from the defect in Å, C_Q in MHz in the perfect film in r²SCAN, the same here in r²SCAN, LAK and HSE06, and η here in r²SCAN", "rows": ["Zn 47 (3 O, was 4 O) 1.99 -18.3 27.2 26.7 27.1 0.81", "O 137 (Ga2Zn) 2.67 3.26 4.38 3.98 4.60 0.46", "O 138 (In3) 2.81 4.54 5.09 4.76 5.32 0.55", "O 78 (In2Zn) 2.89 5.27 5.56 5.13 5.83 0.51", "O 103 (In2GaZn) 2.91 3.57 2.30 2.23 2.34 0.30", "O 106 (InGaZn) 3.21 4.42 4.42 4.06 4.66 0.10", "O 97 (In2Ga) 3.22 4.85 4.77 4.42 5.03 0.29", "In 9 (5 O) 3.30 -226 -208 -205 -219 0.54", "O 102 (GaZn3) 3.36 3.04 3.13 2.96 3.23 0.57", "Zn 42 (4 O) 3.43 -20.2 -19.1 -19.4 -20.0 0.90", "O 98 (In3Ga) 3.44 2.96 2.50 2.41 2.57 0.49", "O 107 (In2Zn) 3.45 2.28 -3.16 -2.89 -3.40 0.96", "Ga 35 (5 O, was 4 O) 3.50 -14.7 -10.0 -10.2 -10.5 0.26", "O 76 (In2Ga) 3.50 4.59 4.61 4.31 4.81 0.19", "In 13 (5 O) 3.76 -142 -157 -152 -168 0.28", "O 74 (In2Ga) 3.76 4.68 3.94 3.67 4.16 0.71", "Ga 39 (4 O) 3.82 27.0 27.9 27.9 28.9 0.13"]}, "run_times": ["r²SCAN ground state, with core levels and field gradients, in VASP, 2 runs (160 to 161 atoms): 534 to 564 s each on 16 vCPUs (AMD EPYC, Intel Xeon).", "LAK ground state, with core levels and field gradients, in VASP (160 atoms): 632 s on 16 vCPUs (Intel Xeon).", "HSE06 ground state, with core levels and field gradients, in VASP (160 atoms): 2,800 s on 16 vCPUs (Intel Xeon)."]}